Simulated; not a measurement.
{"series": "A radical breaks one of a surface atom's bonds (the etchant: X; the surface: Ge(111), with one X on each top Ge atom; the site: 1; the bond: to *Ge (a back bond); the atom's end groups: X; the atom's bonds to the solid: 3; the atom that the radical attacks: the reacting one)", "what_changes": "the halogen X", "about": "These values are gathered from the members' own records, and the series may have further members that aren't given here. A pair of members is compared in the methods that have both. The methods disagree on it if two put it in opposite orders, each by more than any stated margin, and it's otherwise too close to tell if one is within that margin. Signs are counted likewise. A percentage is null where the mean size is within the margin. Agreement between methods doesn't show that they're right.", "quantities": [{"quantity": "the adsorption energy, in eV", "methods_and_checks": ["Plane-wave PAW DFT on slabs in the DFT code, with no zero-point terms. A learned potential proposed the structures, r²SCAN+rVV10 converged them, and any other method is a single point on those. For five abstractions of H from silanes and germane by H or Br atoms in the gas, whose measured activation energies are 0.03 to 0.22 eV, r²SCAN+rVV10 and HSE06-D3(BJ) gave no barrier, and CCSD(T) on r²SCAN+rVV10's paths was 67% too low, so all missed our mark. The highest step of one atom's removal didn't predict the measured activation energies of eight whole etches of Si and SiO₂, and missed our mark. Three of those, all by halogens or their atoms, had a stage for which no path to a stable product was found, and the other five were off by 0.8 eV on average (about 80%). RPBE has no dispersion term, so can put a state that dispersion binds, as it does a large adsorbed molecule, far too high. The methods' agreement is therefore also counted without it."], "members": [{"member": "Cl", "note": "Its own record lists a doubt. One of its states has partly filled levels, and so no true spin state.", "r²SCAN+rVV10": -0.27, "HSE06-D3(BJ)": -0.21, "rev-vdW-DF2": -0.4, "RPBE": -0.11}, {"member": "Br", "note": "Its own record lists a doubt. One of its states has partly filled levels, and so no true spin state.", "r²SCAN+rVV10": -0.41, "HSE06-D3(BJ)": -0.35, "rev-vdW-DF2": -0.53, "RPBE": -0.19}], "agreement": {"margin": 0.03, "all methods but RPBE": {"on_each_member's_sign": {"agree": 2, "disagree": 0}, "on_each_pair's_order": {"agree": 1, "disagree": 0}}, "all methods": {"on_each_member's_sign": {"agree": 2, "disagree": 0}, "on_each_pair's_order": {"agree": 1, "disagree": 0}}, "HSE06-D3(BJ) against r²SCAN+rVV10": {"on_each_member's_sign": {"agree": 2, "disagree": 0}, "on_each_pair's_order": {"agree": 1, "disagree": 0}, "mean_difference": 0.06, "mean_absolute_difference_as_percent_of_the_mean_size": 17.6, "mean_absolute_difference_in_changes_between_members_as_percent_of_their_mean_size": 0.0}, "rev-vdW-DF2 against r²SCAN+rVV10": {"on_each_member's_sign": {"agree": 2, "disagree": 0}, "on_each_pair's_order": {"agree": 1, "disagree": 0}, "mean_difference": -0.125, "mean_absolute_difference_as_percent_of_the_mean_size": 36.8, "mean_absolute_difference_in_changes_between_members_as_percent_of_their_mean_size": 7.1}, "RPBE against r²SCAN+rVV10": {"on_each_member's_sign": {"agree": 2, "disagree": 0}, "on_each_pair's_order": {"agree": 1, "disagree": 0}, "mean_difference": 0.19, "mean_absolute_difference_as_percent_of_the_mean_size": 55.9, "mean_absolute_difference_in_changes_between_members_as_percent_of_their_mean_size": 42.9}}}]}